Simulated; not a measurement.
{"formula": "NiC4N6", "space_group": "P4_2/mnm", "property": "magnetic ground state among collinear orders", "method": {"name": "r²SCAN", "program": "dft", "known_error": "On insulators without a U in our tests, it told rightly whether a magnet has a net moment or is an antiferromagnet in 124 of 135, missed measured ordered moments by 0.4 μB on average, and gave an order to 9 of 22 that really have none. Its competing phases and elements may have used any of our builds. Put on one zero, their energies agreed within 0.13 meV per atom in nine of ten, but about one magnetic run in fifty ended in another state."}, "notes": ["The moments are spins alone, and a site's is that within a sphere whose radius is about 0.4 of its atom's shortest bond.", "A label such as N2 counts that element's sites, in the structure's order."], "caution": "Some of these results are doubtful; see the notes after them.", "structure": {"cell": {"a": 6.659, "c": 7.284}, "sites": [["Ni", "2a", 0, 0, 0], ["C", "8j", 0.2986, 0.2986, 0.1547], ["N", "4f", 0.229, 0.229, 0], ["N", "8j", 0.3523, 0.3523, 0.2982]], "relaxed_in": "r²SCAN", "starting_structure": "a calculated one from the Materials Cloud three-dimensional crystals database, as copied in the data set Massive Atomic Diversity"}, "values": {"magnetic_order": "ferromagnetic", "kind_of_order_is_decided_in_this_method": true, "net_moment_μB_per_formula_unit": 2.0, "magnetisation_T": 0.14, "site_moments_μB": {"Ni": 1.66, "N2": 0.03}, "list_of_orders": [{"order": "parallel spins", "energy_meV_per_magnetic_atom": 0}, {"order": "spins opposed in 1/4 of the Ni–Ni pairs at 5.95 Å, 1/4 at 6.66 Å and half at 7.28 Å", "energy_meV_per_magnetic_atom": 1.4}, {"order": "spins opposed in half of the Ni–Ni pairs at 5.95 Å, half at 6.66 Å and all at 7.28 Å", "energy_meV_per_magnetic_atom": 2.8}, {"order": "spins opposed in half of the Ni–Ni pairs at 5.95 Å, all at 6.66 Å and all at 7.28 Å", "energy_meV_per_magnetic_atom": 2.9}, {"order": "spins opposed in all of the Ni–Ni pairs at 5.95 Å, none at 6.66 Å and none at 7.28 Å", "energy_meV_per_magnetic_atom": 7.4}]}, "measured": ["Measured on Ni(C2N3)2 (Pnnm): ordered moment 2.21 μB (for Ni, neutron powder diffraction)."], "ground_state": {"method": "r²SCAN", "program": "dft", "energy_above_hull_meV_per_atom": 323}, "notes_on_the_results": {"notes": ["By their coarse meshes of k-points, the list's energies can be several meV off.", "In a separate calculation of its elastic constants at 0 K, a strain lowered the structure's energy, so it came out mechanically unstable. These values are for it undistorted.", "This is the lowest state found from nine collinear starts. The list's distances and energies, per Ni, are from rougher runs with fewer k-points, on the structure relaxed from parallel spins. With the full k-points, and relaxed only where that promised a gain, the best other state of short period (spins opposed in half of the pairs at 5.95 Å, half at 6.66 Å and all at 7.28 Å) lies 2.8 meV per Ni higher. An order that turns over less often, as with two layers up and two down, or unevenly, as with one spin in four, lies closer to parallel spins, at +1.4 meV per Ni with the full k-points, but isn't counted as the best other state. The list leaves out further states, from +2.9 up.", "Without a U, the gap in r²SCAN of a compound with moments on an open d shell can be several times too narrow."]}}